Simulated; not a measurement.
{"formula": "V3Ir", "space_group": "Pm-3n", "property": "the elastic constants, and the bulk, shear and Young's moduli, in a hybrid", "method": {"name": "small strains in a hybrid, starting from the crystal as relaxed in r²SCAN0", "program": "dft", "run_in": "r²SCAN0", "as_run": ["The DFT code strained the relaxed crystal in r²SCAN0. Its stresses are corrected for a coarse k-mesh by runs of r²SCAN. r²SCAN has next to no gap there, so that correction is rough. With unscreened exchange a metal's shear constants may be further off."], "in_general": "The crystal is strained slightly along each independent direction, in the hybrid that relaxed it and its own magnetic order. Each cell's atoms are relaxed on a coarse k-mesh, and r²SCAN's change of stress on a fine one corrects for that, except in a magnetic or correlated insulator, or where a strain nearly closes r²SCAN's gap. The moduli are Hill's means at 0 K. The DFT code relaxes the crystal and each strained cell's atoms, and gives the stresses. Our own scripts combine them and fit the constants."}, "caution": "Some of these results are doubtful; see the notes after them.", "values": {"bulk_modulus_in_GPa": 287, "shear_modulus_in_GPa": 165, "Young's_modulus_in_GPa": 416}, "structure": {"cell": {"a": 4.718}, "sites": [["V", "6c", 0.25, 0, 0.5], ["Ir", "2a", 0, 0, 0]], "relaxed_in": "r²SCAN0", "starting_structure": "a measured one from the Crystallography Open Database"}, "notes_on_the_results": {"notes": ["The DFT code strained the relaxed crystal in r²SCAN0. Its stresses are corrected for a coarse k-mesh by runs of r²SCAN. r²SCAN has next to no gap there, so that correction is rough. With unscreened exchange a metal's shear constants may be further off.", "Elastic constants in GPa (atoms relaxed under strains of about 2%): C₁₁ = 582, C₁₂ = 139, C₄₄ = 135.", "A polycrystal, by Hill's mean: bulk modulus 287 GPa, shear modulus 165 GPa, Young's modulus 416 GPa, Poisson's ratio 0.26.", "With 256 k-points on the coarse mesh in place of 108, the bulk and shear moduli are 290 and 168 GPa, and single strains' stiffnesses move by up to 2%.", "Held at the hybrid's lattice and not its own, and with its atoms relaxed, r²SCAN gives a bulk modulus of 285 GPa and a shear modulus of 142 GPa."], "on_the_method": {"caveats": ["With 256 k-points on the coarse mesh in place of 108, the bulk and shear moduli are 290 and 168 GPa, and single strains' stiffnesses move by up to 2%."]}}, "run_times": {"this_calculation": ["r²SCAN relaxation in a fixed cell for the elastic constants, 3 runs (8 atoms, 14×14×14 k-mesh): from 6 s (1 step) to 41 s (4 steps) on 16 vCPUs (AMD EPYC), summing to 79 s.", "r²SCAN0 relaxation in a fixed cell for the elastic constants, 2 runs (8 atoms, 108 k-points): 95 s (5 steps) and 96 s (6 steps) on 16 vCPUs (AMD EPYC).", "r²SCAN single point for the elastic constants, 4 runs (8 atoms): from 7 s (108 k-points) to 12 s (256 k-points) on 4 vCPUs (Intel Xeon), summing to 37 s.", "r²SCAN single point for the elastic constants, 2 runs (8 atoms, 14×14×14 k-mesh): 18 to 32 s each on 16 vCPUs.", "r²SCAN0 single point for the elastic constants, 2 runs (8 atoms, 256 k-points): 91 s to 2.5 min each on 16 vCPUs (AMD EPYC).", "Together these used 2.5 vCPU-hours."]}}